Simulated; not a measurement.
{"material": "amorphous Al₅₃Y₄₇ oxide", "family": "amorphous high-κ oxides", "design": {"base": "Al", "second": "Y", "second_percent": 47, "third": null, "third_percent": 0, "fourth": null, "fourth_percent": 0, "nitrogen": 0}, "nominal_atomic_percent": {"Al": 21.2, "O": 60.0, "Y": 18.8}, "method": "One cell of this glass, which learned potentials quenched from the melt and DFT then relaxed. One cell's values scatter about the glass's. Springs kept the hot anions from pairing. So fast a quench leaves more disorder than a real glass has, and the composition may really crystallise or unmix. VASP then calculated the cells in r²SCAN+rVV10 at one k-point, without spin. A cell counts as relaxed if no force is over 0.15 eV/Å. A learned potential proposes how the ions follow a strain or a field, and directions in which it slides are pinned. That can leave one cell's modulus a fifth too high. The moduli are Voigt's averages, an upper bound. Neighbours are counted within 1.32 times the cation's usual distance to its three nearest anions, and their means are over the cations. The mean bond length averages each kind of bond's median. The formation energy is from the elements' crystals and molecules, whose runs had their own cutoff and k-meshes, with no correction. The electrons' responses are plain r²SCAN's. The spectrum is of independent electrons on a finer mesh, with the empty bands raised by HSE06's shift. Tauc's line is fitted where α is 30,000 to 200,000 per cm, and no gap is given where it ends well below the cells' lowest transitions. The index is at 633 nm, from ε∞ in a finite field, with that spectrum's dispersion.", "check_against_measurements": {"summary": "Against measurements on dense films and bulk glasses of oxides and oxynitrides, this method's mean error, and its root-mean-square error in a change, were: density 1% low and 5% (45 cases); Young's modulus 18% low and 21% (29 cases); index 1% high and 3% (34 cases); dielectric constant κ 3% low and 37% (76 cases); Tauc gap 13% low and 23% (31 cases, and 1 with no value). Over amorphous materials of all sorts, they were 1% high and 2% for 50 bond lengths, and 1% high and 13% for 53 coordination numbers. No formation energy or thermal conductivity was compared.", "properties": {"density": {"bar": "met", "least_change_taken_as_resolved": "12%"}, "Young's modulus": {"bar": "missed, with an error in a change of 21% (23% among films), against a bar of 11% and 64% for predicting no change", "least_change_taken_as_resolved": "26%"}, "refractive index": {"bar": "missed, with an error in a change of 4.1% among films, against a bar of 3.5% and 19% for predicting no change", "least_change_taken_as_resolved": "7%"}, "dielectric constant κ": {"bar": "missed, with an error in a change of 37% (45% among films), against a bar of 15% and 90% for predicting no change", "least_change_taken_as_resolved": "57%"}, "Tauc gap": {"bar": "missed, with an error in a change of 23%, against a bar of 9% and 39% for predicting no change", "least_change_taken_as_resolved": "26%"}, "mean bond length": {"bar": "missed, with an error in a change of 2.7% among films, against a bar of 2% and 22% for predicting no change", "least_change_taken_as_resolved": "4%"}, "mean coordination number": {"bar": "missed, with an error in a change of 13% (15% among films), against a bar of 10% and 69% for predicting no change", "least_change_taken_as_resolved": "17%"}}}, "atoms_in_the_cell": {"Al": 21, "O": 60, "Y": 19}, "density_g_per_cm3": 4.107, "youngs_modulus_gpa": 113.756, "mean_coordination": 5.25, "mean_bond_length_angstrom": 2.098, "formation_energy_ev_per_atom": -3.514, "static_dielectric_constant": 11.727, "refractive_index": 1.816, "tauc_gap_ev": 5.624, "bulk_modulus_gpa": 93.306, "shear_modulus_gpa": 43.86, "electronic_dielectric_constant": 3.226, "hse06_gap_between_levels_at_gamma_ev": 5.045, "failures": [], "structure_from_the_learned_potential": {"cubic_cell_side_angstrom": 10.926, "positions_angstrom": {"Al": [[7.668, 8.77, 1.944], [8.006, 4.524, 7.323], [0.799, 1.176, 10.722], [9.041, 5.586, 2.336], [1.512, 10.311, 8.251], [2.27, 3.706, 6.858], [4.012, 1.457, 7.689], [1.547, 5.205, 1.751], [2.492, 7.856, 7.851], [5.845, 8.617, 4.415], [1.932, 3.827, 9.938], [2.84, 7.85, 2.886], [8.151, 6.502, 4.851], [7.391, 9.879, 7.329], [5.319, 6.056, 3.513], [6.764, 1.607, 6.104], [10.829, 4.859, 7.514], [1.388, 5.895, 4.889], [4.133, 5.924, 6.252], [4.014, 5.976, 9.37], [1.49, 10.913, 2.639]], "O": [[0.259, 10.285, 3.811], [2.814, 3.882, 1.756], [8.111, 6.142, 6.602], [2.709, 0.371, 7.23], [0.145, 0.246, 7.475], [10.466, 6.26, 8.412], [8.56, 4.988, 3.95], [4.9, 2.458, 2.839], [3.683, 4.334, 9.897], [1.24, 3.956, 8.254], [0.97, 4.802, 0.07], [4.555, 0.355, 0.979], [6.027, 5.089, 2.3], [9.274, 2.675, 2.685], [10.901, 8.109, 0.151], [4.534, 7.596, 3.207], [7.049, 1.493, 4.399], [6.073, 9.579, 8.498], [2.998, 9.288, 8.783], [4.455, 5.106, 4.71], [6.323, 3.344, 0.015], [2.441, 5.373, 6.259], [3.727, 7.624, 6.604], [7.081, 9.221, 0.382], [8.28, 7.188, 10.142], [5.344, 6.777, 10.111], [9.423, 7.71, 4.656], [0.539, 0.815, 1.465], [9.232, 9.612, 1.901], [1.314, 4.688, 3.61], [1.495, 2.85, 5.572], [6.82, 9.525, 3.255], [10.389, 2.141, 10.054], [4.505, 9.784, 4.607], [2.212, 2.156, 10.361], [1.648, 7.446, 4.155], [7.396, 4.94, 8.909], [8.24, 0.551, 9.83], [6.556, 8.96, 6.081], [9.555, 3.676, 7.258], [0.951, 10.483, 9.949], [6.498, 6.915, 4.513], [8.099, 7.057, 2.089], [3.805, 3.12, 7.273], [2.167, 9.334, 2.102], [7.9, 0.551, 6.927], [4.915, 5.632, 7.799], [10.876, 5.547, 5.857], [2.504, 1.013, 3.647], [8.732, 4.669, 0.859], [7.325, 1.191, 1.741], [5.228, 0.913, 6.547], [10.7, 6.05, 2.105], [4.86, 1.546, 9.225], [1.064, 8.697, 7.284], [6.909, 3.222, 6.847], [2.486, 6.784, 9.221], [8.681, 8.889, 8.014], [10.027, 1.537, 5.085], [2.38, 6.804, 1.528]], "Y": [[6.814, 5.659, 0.345], [10.179, 6.12, 10.577], [6.086, 10.88, 10.377], [6.951, 3.15, 2.943], [4.486, 9.725, 6.785], [10.34, 3.525, 4.486], [9.129, 9.361, 10.395], [2.05, 8.558, 10.851], [4.18, 2.525, 0.613], [8.588, 2.385, 0.402], [10.091, 7.742, 6.798], [6.89, 7.243, 8.497], [5.243, 0.298, 3.036], [10.695, 8.255, 2.845], [8.995, 0.544, 3.329], [5.621, 3.593, 8.756], [9.529, 1.493, 8.096], [1.035, 0.637, 5.487], [3.082, 3.204, 3.761]]}}, "structure_relaxed_by_dft": {"cubic_cell_side_angstrom": 10.915, "positions_angstrom": {"Al": [[7.657, 8.761, 1.94], [7.995, 4.521, 7.328], [0.809, 1.166, 10.682], [9.034, 5.582, 2.341], [1.514, 10.292, 8.234], [2.27, 3.706, 6.849], [4.004, 1.458, 7.681], [1.534, 5.199, 1.756], [2.493, 7.838, 7.837], [5.837, 8.602, 4.418], [1.921, 3.826, 9.922], [2.839, 7.854, 2.891], [8.145, 6.495, 4.855], [7.386, 9.864, 7.331], [5.318, 6.05, 3.505], [6.754, 1.606, 6.098], [10.816, 4.871, 7.514], [1.382, 5.896, 4.885], [4.136, 5.913, 6.244], [4.004, 5.971, 9.362], [1.472, 10.911, 2.624]], "O": [[0.241, 10.289, 3.796], [2.807, 3.882, 1.757], [8.088, 6.135, 6.602], [2.704, 0.371, 7.224], [0.146, 0.234, 7.46], [10.445, 6.27, 8.413], [8.547, 4.982, 3.949], [4.889, 2.451, 2.833], [3.671, 4.329, 9.889], [1.24, 3.964, 8.244], [0.956, 4.78, 0.08], [4.534, 0.346, 0.983], [6.023, 5.08, 2.292], [9.271, 2.651, 2.689], [10.892, 8.107, 0.169], [4.534, 7.591, 3.199], [7.032, 1.507, 4.388], [6.076, 9.576, 8.505], [3.003, 9.271, 8.767], [4.462, 5.093, 4.703], [6.313, 3.324, 0.031], [2.444, 5.368, 6.244], [3.734, 7.612, 6.595], [7.071, 9.212, 0.379], [8.271, 7.174, 10.138], [5.334, 6.767, 10.108], [9.417, 7.7, 4.648], [0.529, 0.814, 1.435], [9.216, 9.608, 1.898], [1.308, 4.689, 3.606], [1.482, 2.853, 5.57], [6.816, 9.516, 3.259], [10.4, 2.141, 10.009], [4.492, 9.767, 4.607], [2.216, 2.152, 10.331], [1.653, 7.445, 4.157], [7.395, 4.928, 8.919], [8.258, 0.554, 9.817], [6.549, 8.948, 6.079], [9.548, 3.688, 7.25], [0.954, 10.459, 9.929], [6.497, 6.909, 4.502], [8.096, 7.05, 2.071], [3.805, 3.122, 7.267], [2.15, 9.328, 2.103], [7.889, 0.54, 6.909], [4.917, 5.628, 7.795], [10.864, 5.553, 5.858], [2.482, 1.028, 3.628], [8.724, 4.644, 0.875], [7.311, 1.17, 1.714], [5.214, 0.918, 6.53], [10.692, 6.043, 2.104], [4.86, 1.54, 9.213], [1.069, 8.686, 7.272], [6.913, 3.206, 6.862], [2.474, 6.771, 9.211], [8.674, 8.876, 8.017], [10.0, 1.533, 5.111], [2.369, 6.801, 1.537]], "Y": [[6.814, 5.653, 0.338], [10.166, 6.117, 10.576], [6.105, 10.903, 10.394], [6.942, 3.139, 2.892], [4.488, 9.717, 6.787], [10.317, 3.52, 4.49], [9.119, 9.349, 10.379], [2.056, 8.55, 10.838], [4.167, 2.525, 0.615], [8.641, 2.366, 0.41], [10.081, 7.741, 6.79], [6.876, 7.24, 8.493], [5.229, 0.296, 3.037], [10.699, 8.256, 2.815], [8.964, 0.529, 3.347], [5.609, 3.588, 8.761], [9.52, 1.494, 8.056], [1.033, 0.642, 5.477], [3.081, 3.205, 3.762]]}}, "run_times": ["melt and quench on the learned potential PET-MAD-S 1.6 (with VASP's single points, to correct its pressure), 6 runs (100 atoms): 2,817 to 8,930 s each on 4 vCPUs (AMD EPYC, Intel Xeon).", "r²SCAN+rVV10 relaxation in VASP, 6 runs (100 atoms): 352 to 1,334 s each on 16 vCPUs (AMD EPYC, Intel Xeon).", "r²SCAN response to a field in VASP, 4 runs (100 atoms): 1,122 to 1,888 s each on 16 vCPUs (AMD EPYC, Intel Xeon).", "r²SCAN+rVV10 force constants in VASP, 4 runs (100 atoms): 449 to 742 s each on 16 vCPUs (AMD EPYC).", "r²SCAN+rVV10 elastic constants in VASP, 6 runs (100 atoms): 726 to 1,577 s each on 16 vCPUs (AMD EPYC, Intel Xeon).", "HSE06 levels in VASP, 4 runs (100 atoms): 194 to 300 s each on 16 vCPUs (AMD EPYC, Intel Xeon).", "r²SCAN optical spectrum in VASP, 4 runs (100 atoms): 427 to 1,645 s each on 16 vCPUs (AMD EPYC, Intel Xeon)."]}